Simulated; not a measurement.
{"formula": "ScTi2In", "space_group": "Ama2", "property": "magnetic ordering temperature, exchange couplings and magnons", "method": {"name": "r²SCAN linear response, with a classical Monte Carlo", "program": "The DFT code and UppASD 6.0.2"}, "notes": ["The spins are turned slightly, with all the electrons free to relax, and the energy is mapped on E = −Σ J e·e over pairs of unit vectors, so a positive J favours parallel spins.", "The Curie–Weiss temperature is much rougher than an ordering temperature, and can have the wrong sign where couplings compete.", "A coupling's neighbours are the number of such pairs that an atom of its first site has, on average.", "An element's sites are numbered as they come in the structure.", "The remaining notes are on the crystal's structure and ground state.", "r²SCAN can give a metal moments that are too large, or that the real one lacks, and can choose the wrong order."], "caution": "Some of these results are doubtful; see the notes after them.", "structure": {"cell": {"a": 4.913, "b": 10.195, "c": 6.425}, "sites": [["Sc", "4b", 0.25, 0.1028, 0], ["Ti", "4b", 0.25, 0.1014, 0.5051], ["Ti", "4b", 0.25, 0.3605, 0.7652], ["In", "4b", 0.25, 0.3416, 0.2515]], "relaxed_in": "r²SCAN", "starting_structure": "a calculated one from the Open Quantum Materials Database"}, "values": {"curie_temperature_K": 387, "mean_field_temperature_K": 619, "curie_weiss_temperature_K": 471, "model_keeps_the_order": true, "magnon_bandwidth_meV": null, "mean_spins_with_what_they_induce_μB": {"Sc": 0.55, "Ti1": 1.46, "Ti2": 1.82}, "chief_couplings": [{"pair": "Ti1–Ti2", "distance_Å": 2.9, "neighbours": 1, "J_meV": 17.8}, {"pair": "Ti1–Ti2", "distance_Å": 2.93, "neighbours": 2, "J_meV": 38.3}, {"pair": "Ti1–Ti2", "distance_Å": 3.13, "neighbours": 1, "J_meV": 20.7}, {"pair": "Sc–Ti2", "distance_Å": 3.01, "neighbours": 3, "J_meV": 21.6}, {"pair": "Sc–Ti2", "distance_Å": 3.03, "neighbours": 1, "J_meV": 33.5}, {"pair": "Sc–Ti1", "distance_Å": 3.18, "neighbours": 1, "J_meV": 23.8}, {"pair": "Ti2–Ti2", "distance_Å": 3.76, "neighbours": 2, "J_meV": -32.2}]}, "ground_state": {"method": "r²SCAN", "program": "dft", "energy_above_hull_meV_per_atom": 33, "magnetic_order": "ferromagnetic"}, "notes_on_the_results": {"notes": ["In this calculation it is a metal.", "All of one atom's couplings add up to: Sc +141, Ti1 +185, Ti2 +150 meV. The model fades them out between 12 and 24 Å, and each sum is of the faded ones, though the chief couplings are given whole.", "This order isn't quite stable in the model, but cooling it in UppASD finds nothing that is lower by a thousandth of its energy. But the DFT code, with all the couplings that its k-mesh gives and none faded out, warned that the order is unstable. So it is doubtful that the order holds, though the model keeps it.", "In one direction its order has next to no stiffness, since its layers or chains are hardly coupled or since couplings cancel, and a lone layer or chain of such spins never quite orders. So the Monte Carlo's figure is only an estimate: the temperature at which the order spreads across the finite sample that was simulated, or across one of its layers. Whether and where the real crystal orders would depend on its anisotropy and on quantum fluctuations, which are left out. Couplings that oppose this order cancel 37% of those that favour it. The Monte Carlo's figure is sensitive to errors in that share.", "Since this order isn't stable in the model, it has no magnons.", "The response is on a k-mesh of 640 points, with a smearing of 0.1 eV.", "A metal's distant couplings converge slowly. In our test on 142 metals of up to 16 atoms, by the force theorem, a k-mesh 1.5 times as fine, with the couplings faded out by 36 Å, changed the mean-field temperature by a median 1%. It changed those stiffnesses and magnon speeds that we would give as values by a median 3%, and one in ten by over 14%, and it reversed the order's stability against small turns in 9 of the metals."]}, "run_times": {"this_property": ["r²SCAN single point (8 atoms, 90 k-points, spin-polarised, light settings): 17 s on 4 vCPUs (Intel Xeon).", "r²SCAN single point with exchange couplings (8 atoms, 640 k-points, spin-polarised): 28 min on 16 vCPUs (Intel Xeon).", "UppASD, classical Heisenberg Monte Carlo temperature scan with the model's ground state (6 spins and 6,442 couplings per cell, supercells of some thousands of spins): 12 min on 4 vCPUs (AMD EPYC).", "Together these used 8.4 vCPU-hours."]}}